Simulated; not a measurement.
{"formula": "NiPd2Sb2", "space_group": "Ibam", "property": "relaxed structure and formation energy", "method": {"name": "r²SCAN", "program": "dft", "known_error": "On compounds other than oxides and halides in our tests, it missed measured formation enthalpies by 0.06 eV per atom and volumes by 1.6% on average. Its competing phases and elements may have used any of our builds. Put on one zero, their energies agreed within 0.13 meV per atom in nine of ten, but about one magnetic run in fifty ended in another state."}, "notes": ["A learned potential took the relaxation's first steps, and DFT finished it. No distortion of lower symmetry was looked for, except any that an order of spins or orbitals brings, so the crystal may be unstable against one.", "The values with spin–orbit coupling rest on a further run, with no atom moved. All the others leave it out.", "The hull is built from a list of measured and predicted phases of these elements, in the same method. Most of those were relaxed by a learned potential and then loosely by DFT, which in a few left the potential's cell as it was.", "In our tests the cohesive energies of 22 transition metals missed by 0.4 eV per atom on average, and a compound carries its elements' errors in proportion.", "The states at the Fermi level are averaged over about 0.1 eV.", "Our list of phases has no other structure of this formula, so none was compared."], "values": {"formation_energy_eV_per_atom": -0.368, "energy_above_hull_meV_per_atom": 1, "cohesive_energy_eV_per_atom": 3.96, "band_gap_eV": 0.0, "states_at_fermi_level_per_eV_per_atom": 0.41, "unenhanced_sommerfeld_coefficient_mJ_per_K2_per_mol_of_atoms": 0.96, "density_g_per_cm3": 9.59, "volume_Å3_per_atom": 17.84, "magnetic_order": "none", "formation_energy_with_spin_orbit_eV_per_atom": -0.362, "band_gap_with_spin_orbit_eV": 0.0, "states_at_fermi_level_with_spin_orbit_per_eV_per_atom": 0.41, "dimensions_of_bonding": 3, "is_polar": false, "nearest_neighbours_Å": {"Ni–Sb": 2.52, "Pd–Sb": 2.68}, "neighbours": {"Ni": "4 Sb at 2.52 Å, 2 Ni at 2.55 Å and 4 Pd at 2.86 Å", "Pd": "5 Sb at 2.68 to 2.91 Å, 2 Ni at 2.86 Å and 3 Pd (1 at 2.88 and 2 at 3.10 Å)", "Sb": "2 Ni at 2.52 Å and 5 Pd at 2.68 to 2.91 Å"}, "shortest_distances_of_other_pairs_Å": {"Sb–Sb": 3.41}, "lowest_mixture_of_other_formulas": [{"formula": "Pd2Sb", "space_group": "Cmc2_1", "share_of_atoms": 0.6, "formation_energy_eV_per_atom": -0.446, "structure_is_from": "the Materials Project"}, {"formula": "NiSb", "space_group": "P6_3/mmc", "share_of_atoms": 0.4, "formation_energy_eV_per_atom": -0.255, "structure_is_from": "the Materials Project"}], "energy_above_that_mixture_meV_per_atom": 1}, "structure": {"cell": {"a": 6.345, "b": 11.024, "c": 5.1}, "sites": [["Ni", "4a", 0, 0, 0.25], ["Pd", "8j", 0.139, 0.3965, 0], ["Sb", "8j", 0.2245, 0.1484, 0]], "relaxed_in": "r²SCAN", "before_relaxation": {"source": "a calculated one from the Alexandria database", "space_group": "Ibam", "cell": {"a": 6.362, "b": 11.161, "c": 5.138}, "sites": [["Ni", "4a", 0, 0, 0.25], ["Pd", "8j", 0.1399, 0.3972, 0], ["Sb", "8j", 0.2239, 0.1499, 0]]}}, "notes_on_the_results": {"notes": ["The formation energy is relative to ferromagnetic fcc Ni, fcc Pd (ferromagnetic in r²SCAN, unlike the real metal; the moments lower that metal by about 10 meV per Pd atom) and rhombohedral Sb.", "The relaxed crystal is itself among the listed phases, one from Alexandria.", "No lower state came from starting with parallel or opposed spins."]}, "run_times": {"relaxation_and_ground_state": ["The learned potential PET-OMat, first guess at the structure, which DFT may not use (10 atoms): 9 s on 4 vCPUs (AMD EPYC).", "r²SCAN single point, 7 runs (10 atoms): from 11 s (256 k-points, light settings) to 61 s (240 k-points, spin-polarised, light settings) on 4 vCPUs, summing to 2.8 min.", "r²SCAN single point, 5 runs (spin-polarised, light settings): from 10 s (10 atoms, 240 k-points) to 51 s (20 atoms, 128 k-points) on 16 vCPUs, summing to 2.3 min.", "r²SCAN relaxation (10 atoms, 240 k-points, 5 steps): 26 s on 4 vCPUs (Intel Xeon 6975P-C).", "r²SCAN relaxation (10 atoms, 576 k-points, 4 steps): 4 s on one H100 GPU.", "r²SCAN single point with band energies (10 atoms, 240 k-points, bands at 207 k-points): 45 s on 4 vCPUs (Intel Xeon 6975P-C).", "r²SCAN single point with density of states (10 atoms, 135 k-points, 1,080-point k-mesh for the density of states): 3 s on one H100 GPU.", "r²SCAN+SOC single point with density of states (10 atoms, 135 k-points, 1,080-point k-mesh for the density of states): 4 s on one H100 GPU.", "Together these used 53 vCPU-minutes and 11 s of an H100."]}}